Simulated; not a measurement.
{"formula": "Na3Bi2ScSe6", "space_group": "C2/m", "property": "effective masses", "method": {"name": "r²SCAN+rVV10 without spin–orbit coupling or phonons, as the bare bands' conductivity masses, averaged over each edge's carriers at 300 K", "program": "The DFT code and BoltzTraP2 26.3.1", "known_error": "Without spin–orbit coupling, masses in compounds of Tl, Pb, Bi, Po or At can be far off, and in our tests on two lead chalcogenides were about four times the measured ones or more."}, "notes": ["A carrier's mass is the harmonic mean over directions.", "The distance to the next band is the least at one k-point, among the states within 0.1 eV of the edge.", "Spin–orbit coupling on its heavy atoms can change the masses markedly.", "Coordinates of k are in the reciprocal axes of the conventional cell.", "The remaining notes are on the crystal's structure and ground state.", "Without spin–orbit coupling, the gap in r²SCAN+rVV10 of a compound of Pb, Bi or Po can be far wider than the real one, as it is in PbTe and Bi₂Te₃.", "With spin–orbit coupling a gap in r²SCAN+rVV10 is usually too narrow, so it needn't be nearer the real one than the gap without."], "structure": {"cell": {"a": 7.114, "b": 12.331, "c": 7.287, "beta": 109.09}, "sites": [["Na", "2a", 0, 0, 0], ["Na", "4g", 0, 0.3252, 0], ["Bi", "4h", 0, 0.1654, 0.5], ["Sc", "2d", 0, 0.5, 0.5], ["Se", "4i", 0.2646, 0, 0.7342], ["Se", "8j", 0.2349, 0.3429, 0.733]], "relaxed_in": "r²SCAN+rVV10", "starting_structure": "a calculated one from the Alexandria database"}, "values": {"electron_mass_mₑ": 0.49, "electron_masses_by_direction_mₑ": {"along a": 0.33, "along b": 0.34, "normal to the ab plane": 9.2}, "electron_density_of_states_mass_mₑ": 1.2, "effective_density_of_conduction_states_at_300_K_per_cm3": 3.1e+19, "conduction_bottom_at": "near k = (0, 0, 0.25)", "distance_to_the_next_conduction_band_eV": 0.5, "hole_mass_mₑ": 0.48, "hole_masses_by_direction_mₑ": {"at 3° from a": 0.24, "along b": 0.75, "at 3° from the normal to the ab plane": 1.5}, "hole_density_of_states_mass_mₑ": 0.87, "effective_density_of_valence_states_at_300_K_per_cm3": 2e+19, "valence_top_at": "zone-boundary point k = (0, 1, 0)", "distance_to_the_next_valence_band_eV": 0.59}, "ground_state": {"method": "r²SCAN+rVV10", "program": "dft", "energy_above_hull_meV_per_atom": 9, "magnetic_order": "none"}, "run_times": {"this_property": ["r²SCAN+rVV10 single point with band energies, 6 runs (12 atoms, 36 k-points): from 9 s (bands at 63 k-points) to 35 s (bands at 320 k-points) on 16 vCPUs, summing to 2.0 min.", "r²SCAN+rVV10 single point with band energies (12 atoms, 36 k-points, bands at 1 k-point): 12 s on 4 vCPUs (Intel Xeon).", "BoltzTraP2, band interpolation and Boltzmann transport (12 atoms, 4 bands, 703 irreducible k-points): 26 s on 4 vCPUs (AMD EPYC).", "Together these used 35 vCPU-minutes."]}}